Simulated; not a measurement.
{"formula": "SmTaO4", "space_group": "P2/c", "property": "band gap", "method": {"name": "HSE06, without phonons or spin–orbit coupling, but for the values that name the coupling", "program": "our DFT code"}, "notes": ["HSE06's band edges were sought on its k-mesh, at points where the ground state's bands lie at or near their edges, and where its own levels pointed to a narrower gap. So a place that symmetry doesn't fix is usually taken from those bands, and is only rough.", "Real 4f levels can lie within the gap, and absorb light below it.", "Coordinates of k are in the reciprocal axes of the conventional cell.", "The remaining notes are on the crystal's structure and ground state.", "Sm is calculated as trivalent, with its 4f electrons held in the core, so their moment and levels are left out. Its PAW file is pslibrary's, regenerated with an added f projector that was set by agreement with VASP.", "The ground state's values with spin–orbit coupling are our DFT code's without it, plus the changes that VASP finds in r²SCAN, since our DFT code can't add it with our PAW files that hold 4f electrons in the core."], "values": {"band_gap_eV": 5.63, "gap_type": "indirect", "valence_top_at": "Γ", "conduction_bottom_at": "near k = (0.36, 0.5, 0.37)", "least_direct_gap_eV": 6.04, "least_direct_gap_at": "near k = (0.29, 0.5, 0.44)", "band_gap_with_spin_orbit_eV": 5.58, "least_direct_gap_with_spin_orbit_eV": 5.99}, "measured": ["Measured on SmTaO4 (monoclinic): optical gap 3.68 eV (diffuse reflectance).", "Measured on SmTaO4 (C2/c): optical gap 3.68 eV (diffuse reflectance)."], "structure": {"cell": {"a": 5.195, "b": 5.54, "c": 5.388, "beta": 96.7}, "sites": [["Sm", "2e", 0, 0.2355, 0.25], ["Ta", "2f", 0.5, 0.6905, 0.25], ["O", "4g", 0.255, 0.089, 0.6063], ["O", "4g", 0.2721, 0.4383, 0.99]], "relaxed_in": "r²SCAN", "starting_structure": "a calculated one from the Materials Project"}, "ground_state": {"method": "r²SCAN", "program": "our DFT code", "energy_above_hull_meV_per_atom": 0, "band_gap_eV": 4.53, "band_gap_with_spin_orbit_eV": 4.48, "magnetic_order_without_4f_moments": "none"}, "notes_on_the_results": {"notes": ["The gap with spin–orbit coupling is HSE06's, less the 0.05 eV that the coupling takes from the gap in VASP's r²SCAN on this structure. That is only an estimate. The least direct gap with it is estimated in the same way. The coupling can't be added in our DFT code, since our PAW files with 4f electrons in the core are only scalar-relativistic."], "on_the_method": {"known_error": "In our tests on 35 oxides of early transition metals to which it gave over 4 eV, HSE06's gap was always wider than the measured one, mostly an edge of absorption, by 1.0 eV on average."}}, "run_times": {"this_property": ["Our DFT code, HSE06 single point with band energies (12 atoms, 36 k-points, bands at 11 k-points): 76 s on 16 vCPUs (AMD EPYC)."]}}